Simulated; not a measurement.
{"formula": "C12H13NO4S", "space_group": "P-1", "property": "relaxed structure and formation energy", "method": {"name": "r²SCAN+rVV10", "program": "dft", "known_error": "On molecular and organic crystals with hydrogen in our tests, none with a Hubbard U, it put 14 formation energies 0.1 eV per atom below their measured enthalpies, and made volumes 5% too small, on average. Its competing phases and elements may have used any of our builds. Put on one zero, their energies agreed within 0.13 meV per atom in nine of ten, but about one magnetic run in fifty ended in another state."}, "notes": ["The hull is built from a list of measured and predicted phases of these elements, in the same method. Most of those were relaxed by a learned potential and then loosely by DFT, which in a few left the potential's cell as it was.", "The formation energy leaves out zero-point energy, which matters with so much hydrogen, and in our tests those of compounds rich in N–H bonds lay 0.06 to 0.19 eV per atom below their measured enthalpies.", "The cohesive energy is relative to free atoms, and not to free molecules.", "An organic compound can lie far above the hull and still keep, since its bonds change only over high barriers.", "The groups are judged by their atoms' distances, and leave out bonds to metals.", "A label such as C1 counts that element's sites, in the structure's order.", "The formation energy is relative to graphite, H₂ molecules, O₂ molecules, N₂ molecules and orthorhombic S₈.", "Our list of phases has no other structure of this formula, so none was compared.", "In a crystal of molecules, the gap in r²SCAN+rVV10 was typically 35 to 45% narrower than by G₀W₀ in our tests."], "structure": {"cell": {"a": 5.853, "b": 8.166, "c": 12.833, "alpha": 106.75, "beta": 92.16, "gamma": 105.6}, "sites": [["C", "2i", 0.0657, 0.2162, 0.1618], ["C", "2i", 0.1002, 0.164, 0.2539], ["C", "2i", 0.0951, 0.7091, 0.2716], ["C", "2i", 0.0922, 0.9341, 0.7081], ["C", "2i", 0.1299, 0.3747, 0.7857], ["C", "2i", 0.148, 0.3352, 0.5567], ["C", "2i", 0.1648, 0.8309, 0.8918], ["C", "2i", 0.205, 0.3726, 0.8972], ["C", "2i", 0.2935, 0.7896, 0.2162], ["C", "2i", 0.2762, 0.5035, 0.6475], ["C", "2i", 0.3226, 0.9818, 0.7623], ["C", "2i", 0.3586, 0.9289, 0.8544], ["H", "2i", 0.0643, 0.9754, 0.6369], ["H", "2i", 0.1061, 0.2505, 0.9126], ["H", "2i", 0.1315, 0.363, 0.479], ["H", "2i", 0.2165, 0.2933, 0.1327], ["H", "2i", 0.1763, 0.4861, 0.9597], ["H", "2i", 0.1958, 0.7904, 0.9631], ["H", "2i", 0.1762, 0.602, 0.663], ["H", "2i", 0.2784, 0.1968, 0.2958], ["H", "2i", 0.2343, 0.2299, 0.5487], ["H", "2i", 0.3957, 0.3858, 0.9039], ["H", "2i", 0.4529, 0.5608, 0.628], ["H", "2i", 0.4886, 0.96, 0.3631], ["H", "2i", 0.4629, 0.0366, 0.1042], ["O", "2i", 0.2435, 0.932, 0.4684], ["O", "2i", 0.2842, 0.6295, 0.435], ["O", "2i", 0.2852, 0.7358, 0.116], ["O", "2i", 0.3158, 0.4637, 0.7474], ["N", "2i", 0.485, 0.9222, 0.2803], ["S", "2i", 0.1454, 0.7409, 0.4122]], "relaxed_in": "r²SCAN+rVV10", "before_relaxation": {"source": "a measured one from the Crystallography Open Database", "space_group": "P-1", "cell": {"a": 5.998, "b": 8.318, "c": 13.133, "alpha": 104.7, "beta": 93.18, "gamma": 106.88}, "sites": [["C", "2i", 0.0441, 0.2179, 0.1661], ["C", "2i", 0.073, 0.1671, 0.256], ["C", "2i", 0.0829, 0.711, 0.2706], ["C", "2i", 0.1177, 0.9309, 0.7077], ["C", "2i", 0.1355, 0.3708, 0.7853], ["C", "2i", 0.1548, 0.3332, 0.5621], ["C", "2i", 0.1786, 0.8287, 0.8887], ["C", "2i", 0.2078, 0.3729, 0.8958], ["C", "2i", 0.2832, 0.7904, 0.2166], ["C", "2i", 0.2901, 0.4966, 0.649], ["C", "2i", 0.3405, 0.9774, 0.7627], ["C", "2i", 0.3722, 0.925, 0.8528], ["H", "2i", 0.096, 0.9652, 0.6467], ["H", "2i", 0.1134, 0.2677, 0.9095], ["H", "2i", 0.1517, 0.3584, 0.494], ["H", "2i", 0.1735, 0.2833, 0.1423], ["H", "2i", 0.1861, 0.4727, 0.9449], ["H", "2i", 0.199, 0.7953, 0.9502], ["H", "2i", 0.2046, 0.5808, 0.6576], ["H", "2i", 0.2229, 0.1988, 0.2932], ["H", "2i", 0.2291, 0.2431, 0.5584], ["H", "2i", 0.3705, 0.3796, 0.9045], ["H", "2i", 0.4418, 0.5488, 0.6291], ["H", "2i", 0.4607, 0.9586, 0.3454], ["H", "2i", 0.4776, 0.0459, 0.1109], ["O", "2i", 0.2381, 0.9233, 0.4603], ["O", "2i", 0.2595, 0.6253, 0.4295], ["O", "2i", 0.2819, 0.7321, 0.1214], ["O", "2i", 0.3241, 0.4576, 0.7477], ["N", "2i", 0.4642, 0.9275, 0.2781], ["S", "2i", 0.1335, 0.7385, 0.4076]]}}, "values": {"formation_energy_eV_per_atom": -0.262, "energy_above_hull_meV_per_atom": 230, "cohesive_energy_eV_per_atom": 4.85, "band_gap_eV": 3.47, "gap_is_direct": false, "least_direct_gap_eV": 3.58, "density_g_per_cm3": 1.58, "volume_Å3_per_atom": 9.05, "magnetic_order": "none", "covalent_groups_of_non_metals_per_formula_unit": {"C12H13NO4S": 1}, "dimensions_of_bonding": 0, "is_polar": false, "nearest_neighbours_Å": {"H–N": 1.02, "C–H": 1.08, "C–O": 1.23, "C–C": 1.38, "O–S": 1.45}, "neighbours": {"C1, C2, C4, C7 and C12": "1 H at 1.08 Å and 2 C at 1.39 to 1.40 Å (C–C–C 119 to 121°)", "C3": "2 C at 1.38 and 1.49 Å (120° apart) and 1 S at 1.75 Å", "C5": "1 O at 1.33 Å and 2 C at 1.38 and 1.49 Å", "C6": "2 H at 1.09 Å (110° apart), 1 C at 1.50 Å and 1 S at 1.76 Å (C–C–S 108°)", "C8": "3 H at 1.09 Å and 1 C at 1.49 Å", "C9": "1 O at 1.23 Å, 1 N at 1.37 Å and 1 C at 1.49 Å", "C10": "2 H at 1.09 Å (110° apart), 1 O at 1.44 Å and 1 C at 1.50 Å (O–C–C 110°)", "C11": "2 C at 1.39 and 1.40 Å and 1 N at 1.41 Å", "H1, H2, H3, H4, H5, H6, H7, H8, H9, H10, H11 and H13": "1 C at 1.08 to 1.09 Å", "H12": "1 N at 1.02 Å, facing 1 O at 2.02 Å (N–H···O 135°)", "O1 and O2": "1 S at 1.45 to 1.46 Å", "O3": "1 C at 1.23 Å", "O4": "2 C at 1.33 and 1.44 Å (119° apart)", "N": "1 H at 1.02 Å and 2 C at 1.37 and 1.41 Å (C–N–C 124°)", "S": "2 O at 1.45 and 1.46 Å (116° apart) and 2 C at 1.75 and 1.76 Å"}, "lowest_mixture_of_other_formulas": [{"formula": "H2O", "space_group": "R-3", "share_of_atoms": 0.387, "formation_energy_eV_per_atom": -1.067, "structure_is_from": "the Materials Project"}, {"formula": "C", "share_of_atoms": 0.379}, {"formula": "(NH4)2S", "space_group": "Fm-3m", "share_of_atoms": 0.133, "formation_energy_eV_per_atom": -0.377, "structure_is_from": "OQMD"}, {"formula": "(NH4)2S5", "space_group": "P2_1/c", "share_of_atoms": 0.06, "formation_energy_eV_per_atom": -0.3, "structure_is_from": "the Materials Project"}, {"formula": "CH4", "space_group": "I-43m", "share_of_atoms": 0.04, "formation_energy_eV_per_atom": -0.258, "structure_is_from": "the Materials Project"}], "energy_above_that_mixture_meV_per_atom": 230}, "measured": ["Measured at 295 K: a = 5.998 Å, b = 8.318 Å, c = 13.133 Å, α = 104.70°, β = 93.18° and γ = 106.88° (Brown and Baughman, Acta Crystallographica E, 2010; COD 2227408). The relaxed volume is 6.5% smaller. In the measured cell, the relaxed fractional coordinates put every atom but H within 0.18 Å of its measured place, and every H within 0.34 Å. A measured place of H is often rough, above all where it was found with X-rays, which hardly see H and put it too near the atom that it is bonded to."], "notes_on_the_results": {"notes": ["DFT reaches this structure both by itself and after a learned potential has taken the relaxation's first steps. No distortion of lower symmetry was looked for, except any that an order of spins or orbitals brings, so the crystal may be unstable against one.", "Its volume ends 7% smaller than in the measured structure from which it began. The calculation leaves out thermal and zero-point expansion.", "The strongest bonds, judged by their lengths, form separate C₁₂H₁₃O₄NS groups, and the shortest contact between those is H–H at 2.11 Å. Between atoms other than H it is O–O at 2.90 Å.", "No moments survive from a start with parallel spins.", "The band gap is indirect, from the zone-boundary point k = (0, 0.5, −0.5) to the zone-boundary point k = (0.5, 0, 0). The least direct gap lies at the zone-boundary point k = (0.5, 0, 0). Here k is in the reciprocal axes of the conventional cell."]}, "run_times": {"relaxation_and_ground_state": ["The learned potential PET-MAD, first guess at the structure, which DFT may not use (62 atoms): 45 s on 4 vCPUs (AMD EPYC).", "r²SCAN+rVV10 single point, 2 runs (62 atoms, spin-polarised): 10 s (18 k-points) and 12 s (24 k-points) on 16 vCPUs (AMD EPYC).", "r²SCAN+rVV10 relaxation, 4 runs (62 atoms): from 15 s (12 k-points, 12 steps) to 73 s (18 k-points, 17 steps) on 16 vCPUs, summing to 2.3 min.", "r²SCAN+rVV10 single point with band energies, 2 runs (62 atoms, 24 k-points): 16 s (bands at 45 k-points) and 99 s (bands at 110 k-points) on 16 vCPUs.", "Together these used 76 vCPU-minutes."]}}